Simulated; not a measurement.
{"formula": "Fe2VAl", "space_group": "Fm-3m", "property": "electronic permittivity and Born charges", "method": {"name": "HSE06 perturbation theory, with the ions held, on the structure from r²SCAN", "program": "dft", "known_error": "In our tests of HSE06 on 19 crystals without moments, the electronic permittivity was typically 2% from the measured one, and at worst 35% too low."}, "notes": ["The indices and the reflectance, at normal incidence, hold well below the gap and above the vibrations, and the polarisability is by Clausius and Mossotti's relation.", "The structure's stability wasn't tested in HSE06.", "The remaining notes are on the crystal's structure and ground state.", "In an intermetallic compound, boride, carbide or silicide of a transition metal, the gap in r²SCAN can be too wide as well as too narrow."], "caution": "Some of these results are doubtful; see the notes after them.", "structure": {"cell": {"a": 5.657}, "sites": [["Fe", "8c", 0.25, 0.25, 0.25], ["V", "4a", 0, 0, 0], ["Al", "4b", 0.5, 0.5, 0.5]], "relaxed_in": "r²SCAN", "starting_structure": "a calculated one from the Materials Project"}, "values": {"electronic_permittivity": 24.9, "refractive_index": 4.99, "principal_refractive_indices": [4.993, 4.993, 4.993], "birefringence": 0.0, "reflectance_below_the_gap": 0.444, "electronic_polarisability_Å3_per_formula_unit": 9.6, "electronic_permittivity_tensor": [[24.9, 0, 0], [0, 24.9, 0], [0, 0, 24.9]], "born_charges_e": [{"site": "Fe", "mean": -5.33}, {"site": "V", "mean": 7.88}, {"site": "Al", "mean": 2.78}]}, "ground_state": {"method": "r²SCAN", "program": "dft", "energy_above_hull_meV_per_atom": 0, "magnetic_order": "none"}, "notes_on_the_results": {"notes": ["Where the gap without exact exchange is narrow or closed, as it is here, HSE06's electronic permittivity can be far off."]}, "run_times": {"this_property": ["HSE06 single point (4 atoms, 6×6×6 k-mesh): 7 s on 16 vCPUs (AMD EPYC).", "HSE06 DFPT permittivity and Born charges with their ground state (4 atoms, 6×6×6 k-mesh, 6×6×6 k-mesh for the field's response in a reduced basis, 3×3×3 k-mesh for the exact exchange in that response): 81 s on 16 vCPUs (AMD EPYC).", "Together these used 23 vCPU-minutes."]}}